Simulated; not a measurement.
{"formula": "ThSi2", "space_group": "P6/mmm", "property": "electric field gradients and quadrupole couplings", "method": {"name": "r²SCAN", "program": "our DFT code", "known_error": "In our tests on 74 crystals, 83 quadrupole couplings of various elements lay typically 10% from the measured ones, and within 25% four times in five, though small ones can be far off."}, "notes": ["The gradients are for atoms at rest. Vzz is the tensor's principal value of largest size. A coupling is the size of eQVzz/h, for the isotope's tabulated quadrupole moment Q (Stone, IAEA, INDC(NDS)-0833, 2021).", "Spin–orbit coupling is left out, which can move the gradients at and beside Th. In our tests it moved some heavy elements' by next to nothing, and Bi's in Bi₂Se₃ by over half.", "We haven't compared a gradient at Th with measurement, so the known error doesn't cover it."], "caution": "Some of these results are doubtful; see the notes after them.", "structure": {"cell": {"a": 4.113, "c": 4.182}, "sites": [["Th", "1a", 0, 0, 0], ["Si", "2d", "1/3", "2/3", 0.5]], "relaxed_in": "r²SCAN", "starting_structure": "a measured one from the Crystallography Open Database"}, "values": {"sites": {"Th": {"Vzz_1e21_V_per_m2": -10.6, "asymmetry": 0.0, "Vzz_axis": "along c", "isotope": "229Th", "quadrupole_coupling_size_MHz": 799, "highest_NQR_line_MHz": 240}, "Si": {"Vzz_1e21_V_per_m2": -2.9, "asymmetry": 0.0}}}, "ground_state": {"method": "r²SCAN", "program": "our DFT code", "energy_above_hull_meV_per_atom": 0, "magnetic_order": "none"}, "notes_on_the_results": {"notes": ["At Si, a coarser mesh of k-points may change the gradient by up to a quarter, or by 0.04 × 10²¹ V/m² where it is small.", "The remaining notes are on the crystal's structure and ground state.", "Only estimates put some other structures of this formula higher, so one may still be lower. They rest partly on a stored DFT result in VASP's r²SCAN, shifted by a fit to the scale of our DFT code's r²SCAN, and partly on a structure that a learned potential relaxed, and DFT didn't."]}, "run_times": {"this_property": ["Our DFT code, r²SCAN single point with electric field gradients (3 atoms, 27×27×27 k-mesh): 8 s on 16 vCPUs (AMD EPYC).", "Our DFT code, r²SCAN single point with electric field gradients (3 atoms, 20×20×20 k-mesh): 9 s on 4 vCPUs (AMD EPYC).", "Together these used 2.7 vCPU-minutes."]}}